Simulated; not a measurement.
{"series": "Ir adatoms at a close-packed step of metals' fcc (100) faces", "what_changes": "the substrate's metal", "about": "These values are gathered from the members' own records, and the series may have further members that aren't given here. A pair of members is compared in the methods that have both. The methods disagree on it if two put it in opposite orders, each by more than any stated margin, and it's otherwise too close to tell if one is within that margin. Signs are counted likewise. A percentage is null where the mean size is within the margin. Agreement between methods doesn't show that they're right.", "quantities": [{"quantity": "adsorption energy at the step's foot, in eV", "methods_and_checks": ["Plane-wave PAW in the DFT code. Sites and paths were searched on a learned potential that was corrected to each member's first method, and were converged in every semilocal one, while any hybrid's values are single points. The steps lie only four to six rows apart, and wider terraces weren't tried. That, the slab's thinness and its k-mesh can each move a small value by a large part of itself. An adsorption energy is from the clean slab and the free atom, and is negative where the atom binds. Against 26 measured adsorption energies of metal atoms, nearly all on metals, r²SCAN+rVV10's median error is 26% (0.53 eV; always guessing the measured median gives 15%), and it binds too strongly in 21. That misses our mark of 10%."], "members": [{"member": "Al(100)", "note": "Its own record lists a doubt, and the adatom is only metastable on the surface.", "r²SCAN+rVV10": -8.276, "PBEsol": -9.152, "RPBE": -7.557}, {"member": "fcc Co(100)", "note": "Its own record lists a doubt, and the adatom is only metastable on the surface.", "RPBE": -5.909, "r²SCAN+rVV10": -6.785}, {"member": "Ni(100)", "note": "Its own record lists a doubt, and the adatom is only metastable on the surface.", "RPBE": -5.653, "r²SCAN+rVV10": -6.595}, {"member": "Cu(100)", "note": "Its own record lists a doubt, and the adatom is only metastable on the surface.", "r²SCAN+rVV10": -5.709, "PBEsol": -6.417, "RPBE": -4.814}, {"member": "Rh(100)", "note": "Its own record lists a doubt.", "PBEsol": -7.499, "r²SCAN+rVV10": -6.701, "RPBE": -5.775}, {"member": "Pd(100)", "note": "Its own record lists a doubt.", "PBEsol": -6.505, "r²SCAN+rVV10": -5.784, "RPBE": -4.824}, {"member": "Ag(100)", "note": "Its own record lists a doubt, and the adatom is only metastable on the surface.", "r²SCAN+rVV10": -4.437, "PBEsol": -5.222, "RPBE": -3.598}, {"member": "Ir(100)", "r²SCAN+rVV10": -7.192, "PBEsol": -7.922, "RPBE": -6.19}, {"member": "Pt(100)", "note": "Its own record lists a doubt, and the adatom is only metastable on the surface.", "r²SCAN+rVV10": -6.286, "PBEsol": -6.992, "RPBE": -5.299}, {"member": "Au(100)", "note": "Its own record lists a doubt, and the adatom is only metastable on the surface.", "r²SCAN+rVV10": -4.742, "PBEsol": -5.543, "RPBE": -3.907}], "agreement": {"margin": 0.02, "all methods": {"on_each_member's_sign": {"agree": 10, "disagree": 0}, "on_each_pair's_order": {"agree": 44, "disagree": 0, "too_close_to_tell": 1}}, "RPBE against r²SCAN+rVV10": {"on_each_member's_sign": {"agree": 10, "disagree": 0}, "on_each_pair's_order": {"agree": 44, "disagree": 0, "too_close_to_tell": 1}, "mean_difference": 0.898, "mean_absolute_difference_as_percent_of_the_mean_size": 14.4, "mean_absolute_difference_in_changes_between_members_as_percent_of_their_mean_size": 7.4}, "PBEsol against r²SCAN+rVV10": {"on_each_member's_sign": {"agree": 8, "disagree": 0}, "on_each_pair's_order": {"agree": 28, "disagree": 0}, "mean_difference": -0.766, "mean_absolute_difference_as_percent_of_the_mean_size": 12.5, "mean_absolute_difference_in_changes_between_members_as_percent_of_their_mean_size": 4.6}}}, {"quantity": "barrier for hopping along the step's foot, in eV", "methods_and_checks": ["Plane-wave PAW in the DFT code. Sites and paths were searched on a learned potential that was corrected to each member's first method, and were converged in every semilocal one, while any hybrid's values are single points. The steps lie only four to six rows apart, and wider terraces weren't tried. That, the slab's thinness and its k-mesh can each move a small value by a large part of itself. A barrier for hopping is the highest saddle on the lowest route that was found from the adatom's lowest site to a copy of it, less that site's energy. Against 5 measured barriers along steps, r²SCAN+rVV10's median error is 35% (0.27 eV), and against 10 measured Ehrlich–Schwoebel barriers it is 0.15 eV (120% of their mean size), with 0.68 eV the worst. PBEsol's are 39% and 136%, and RPBE's 30% and 98%. Always guessing the median measured value would err by 18% and 0.05 eV (44%), so both miss our marks. It was noticed afterwards that one measured descent probably counts from a trap at the step's brink. Counted so, r²SCAN+rVV10's median error falls to 0.10 eV (85%), which still misses. Real steps have kinks, at which descent can be easier."], "members": [{"member": "fcc Co(100)", "note": "Its own record lists a doubt, and the adatom is only metastable on the surface.", "RPBE": 0.383, "r²SCAN+rVV10": 0.499}, {"member": "Ni(100)", "note": "Its own record lists a doubt, and the adatom is only metastable on the surface.", "RPBE": 0.538, "r²SCAN+rVV10": 0.638}, {"member": "Cu(100)", "note": "Its own record lists a doubt, and the adatom is only metastable on the surface.", "r²SCAN+rVV10": 0.605, "PBEsol": 0.599, "RPBE": 0.542}, {"member": "Rh(100)", "note": "Its own record lists a doubt.", "PBEsol": 0.95, "r²SCAN+rVV10": 0.918, "RPBE": 0.84}, {"member": "Pd(100)", "note": "Its own record lists a doubt.", "PBEsol": 0.887, "r²SCAN+rVV10": 0.798, "RPBE": 0.716}, {"member": "Ag(100)", "note": "Its own record lists a doubt, and the adatom is only metastable on the surface.", "r²SCAN+rVV10": 0.622, "PBEsol": 0.725, "RPBE": 0.615}, {"member": "Ir(100)", "r²SCAN+rVV10": 1.104, "PBEsol": 1.114, "RPBE": 0.99}, {"member": "Pt(100)", "note": "Its own record lists a doubt, and the adatom is only metastable on the surface.", "r²SCAN+rVV10": 0.971, "PBEsol": 1.013, "RPBE": 0.88}], "agreement": {"margin": 0.02, "r²SCAN+rVV10 against RPBE": {"on_each_member's_sign": {"agree": 8, "disagree": 0}, "on_each_pair's_order": {"agree": 25, "disagree": 0, "too_close_to_tell": 3}, "mean_difference": 0.0814, "mean_absolute_difference_as_percent_of_the_mean_size": 11.8, "mean_absolute_difference_in_changes_between_members_as_percent_of_their_mean_size": 15.7}, "PBEsol against RPBE": {"on_each_member's_sign": {"agree": 6, "disagree": 0}, "on_each_pair's_order": {"agree": 15, "disagree": 0}, "mean_difference": 0.117, "mean_absolute_difference_as_percent_of_the_mean_size": 15.4, "mean_absolute_difference_in_changes_between_members_as_percent_of_their_mean_size": 20.7}}}, {"quantity": "Ehrlich–Schwoebel barrier, by a hop, in eV", "methods_and_checks": ["Plane-wave PAW in the DFT code. Sites and paths were searched on a learned potential that was corrected to each member's first method, and were converged in every semilocal one, while any hybrid's values are single points. The steps lie only four to six rows apart, and wider terraces weren't tried. That, the slab's thinness and its k-mesh can each move a small value by a large part of itself. An Ehrlich–Schwoebel barrier is the descent's saddle less that of the terrace's hop. Against 5 measured barriers along steps, r²SCAN+rVV10's median error is 35% (0.27 eV), and against 10 measured Ehrlich–Schwoebel barriers it is 0.15 eV (120% of their mean size), with 0.68 eV the worst. PBEsol's are 39% and 136%, and RPBE's 30% and 98%. Always guessing the median measured value would err by 18% and 0.05 eV (44%), so both miss our marks. It was noticed afterwards that one measured descent probably counts from a trap at the step's brink. Counted so, r²SCAN+rVV10's median error falls to 0.10 eV (85%), which still misses. Real steps have kinks, at which descent can be easier."], "members": [{"member": "fcc Co(100)", "note": "Its own record lists a doubt, and the adatom is only metastable on the surface.", "RPBE": 0.444, "r²SCAN+rVV10": 0.37}, {"member": "Ni(100)", "note": "Its own record lists a doubt, and the adatom is only metastable on the surface.", "RPBE": 0.383, "r²SCAN+rVV10": 0.767}, {"member": "Cu(100)", "note": "Its own record lists a doubt, and the adatom is only metastable on the surface.", "r²SCAN+rVV10": 0.636, "PBEsol": 0.831, "RPBE": 0.551}, {"member": "Rh(100)", "note": "Its own record lists a doubt.", "PBEsol": 0.434, "r²SCAN+rVV10": 0.463, "RPBE": 0.303}, {"member": "Pd(100)", "note": "Its own record lists a doubt.", "PBEsol": 0.323, "r²SCAN+rVV10": 0.3, "RPBE": 0.192}, {"member": "Ag(100)", "note": "Its own record lists a doubt, and the adatom is only metastable on the surface.", "r²SCAN+rVV10": 0.365, "PBEsol": 0.487, "RPBE": 0.197}, {"member": "Ir(100)", "r²SCAN+rVV10": 0.33, "PBEsol": 0.328, "RPBE": 0.225}, {"member": "Pt(100)", "note": "Its own record lists a doubt, and the adatom is only metastable on the surface.", "r²SCAN+rVV10": -0.016, "PBEsol": 0.102, "RPBE": -0.034}], "agreement": {"margin": 0.02, "r²SCAN+rVV10 against RPBE": {"on_each_member's_sign": {"agree": 7, "disagree": 0, "too_close_to_tell": 1}, "on_each_pair's_order": {"agree": 22, "disagree": 4, "too_close_to_tell": 2}, "mean_difference": 0.119, "mean_absolute_difference_as_percent_of_the_mean_size": 47.3, "mean_absolute_difference_in_changes_between_members_as_percent_of_their_mean_size": 69.8}, "PBEsol against RPBE": {"on_each_member's_sign": {"agree": 5, "disagree": 1}, "on_each_pair's_order": {"agree": 11, "disagree": 2, "too_close_to_tell": 2}, "mean_difference": 0.178, "mean_absolute_difference_as_percent_of_the_mean_size": 71.3, "mean_absolute_difference_in_changes_between_members_as_percent_of_their_mean_size": 42.2}}}, {"quantity": "Ehrlich–Schwoebel barrier, by exchange, in eV", "methods_and_checks": ["Plane-wave PAW in the DFT code. Sites and paths were searched on a learned potential that was corrected to each member's first method, and were converged in every semilocal one, while any hybrid's values are single points. The steps lie only four to six rows apart, and wider terraces weren't tried. That, the slab's thinness and its k-mesh can each move a small value by a large part of itself. An Ehrlich–Schwoebel barrier is the descent's saddle less that of the terrace's hop. Against 5 measured barriers along steps, r²SCAN+rVV10's median error is 35% (0.27 eV), and against 10 measured Ehrlich–Schwoebel barriers it is 0.15 eV (120% of their mean size), with 0.68 eV the worst. PBEsol's are 39% and 136%, and RPBE's 30% and 98%. Always guessing the median measured value would err by 18% and 0.05 eV (44%), so both miss our marks. It was noticed afterwards that one measured descent probably counts from a trap at the step's brink. Counted so, r²SCAN+rVV10's median error falls to 0.10 eV (85%), which still misses. Real steps have kinks, at which descent can be easier."], "members": [{"member": "fcc Co(100)", "note": "Its own record lists a doubt, and the adatom is only metastable on the surface.", "RPBE": -0.221, "r²SCAN+rVV10": -0.388}, {"member": "Ni(100)", "note": "Its own record lists a doubt, and the adatom is only metastable on the surface.", "RPBE": -0.399, "r²SCAN+rVV10": -0.27}, {"member": "Cu(100)", "note": "Its own record lists a doubt, and the adatom is only metastable on the surface.", "r²SCAN+rVV10": -0.685, "PBEsol": -0.751, "RPBE": -0.681}, {"member": "Rh(100)", "note": "Its own record lists a doubt.", "PBEsol": -0.231, "r²SCAN+rVV10": -0.204, "RPBE": -0.21}, {"member": "Pd(100)", "note": "Its own record lists a doubt.", "PBEsol": -0.968, "r²SCAN+rVV10": -0.828, "RPBE": -0.851}, {"member": "Ag(100)", "note": "Its own record lists a doubt, and the adatom is only metastable on the surface.", "r²SCAN+rVV10": -0.739, "PBEsol": -0.947, "RPBE": -0.822}, {"member": "Ir(100)", "r²SCAN+rVV10": 0.02, "PBEsol": 0.079, "RPBE": 0.072}, {"member": "Pt(100)", "note": "Its own record lists a doubt, and the adatom is only metastable on the surface.", "r²SCAN+rVV10": -0.892, "PBEsol": -0.908, "RPBE": -0.822}], "agreement": {"margin": 0.02, "r²SCAN+rVV10 against RPBE": {"on_each_member's_sign": {"agree": 7, "disagree": 0, "too_close_to_tell": 1}, "on_each_pair's_order": {"agree": 24, "disagree": 2, "too_close_to_tell": 2}, "mean_difference": -0.0065, "mean_absolute_difference_as_percent_of_the_mean_size": 13.1, "mean_absolute_difference_in_changes_between_members_as_percent_of_their_mean_size": 26.5}, "PBEsol against RPBE": {"on_each_member's_sign": {"agree": 6, "disagree": 0}, "on_each_pair's_order": {"agree": 14, "disagree": 0, "too_close_to_tell": 1}, "mean_difference": -0.0687, "mean_absolute_difference_as_percent_of_the_mean_size": 12.3, "mean_absolute_difference_in_changes_between_members_as_percent_of_their_mean_size": 14.6}}}, {"quantity": "energy at the step's foot, from the terrace, in eV", "methods_and_checks": ["Plane-wave PAW in the DFT code. Sites and paths were searched on a learned potential that was corrected to each member's first method, and were converged in every semilocal one, while any hybrid's values are single points. The steps lie only four to six rows apart, and wider terraces weren't tried. That, the slab's thinness and its k-mesh can each move a small value by a large part of itself. It is negative where the step's foot binds the adatom more strongly than the terrace does. It wasn't checked against measurements."], "members": [{"member": "fcc Co(100)", "note": "Its own record lists a doubt, and the adatom is only metastable on the surface.", "RPBE": -0.272, "r²SCAN+rVV10": -0.569}, {"member": "Ni(100)", "note": "Its own record lists a doubt, and the adatom is only metastable on the surface.", "RPBE": -0.366, "r²SCAN+rVV10": -0.383}, {"member": "Cu(100)", "note": "Its own record lists a doubt, and the adatom is only metastable on the surface.", "r²SCAN+rVV10": -0.68, "PBEsol": -0.665, "RPBE": -0.482}, {"member": "Rh(100)", "note": "Its own record lists a doubt.", "PBEsol": -0.534, "r²SCAN+rVV10": -0.423, "RPBE": -0.368}, {"member": "Pd(100)", "note": "Its own record lists a doubt.", "PBEsol": -0.558, "r²SCAN+rVV10": -0.473, "RPBE": -0.365}, {"member": "Ag(100)", "note": "Its own record lists a doubt, and the adatom is only metastable on the surface.", "r²SCAN+rVV10": -0.503, "PBEsol": -0.513, "RPBE": -0.346}, {"member": "Ir(100)", "r²SCAN+rVV10": -0.426, "PBEsol": -0.482, "RPBE": -0.299}, {"member": "Pt(100)", "note": "Its own record lists a doubt, and the adatom is only metastable on the surface.", "r²SCAN+rVV10": -0.248, "PBEsol": -0.336, "RPBE": -0.195}, {"member": "Au(100)", "note": "Its own record lists a doubt, and the adatom is only metastable on the surface.", "r²SCAN+rVV10": -0.249, "PBEsol": -0.294, "RPBE": -0.16}], "agreement": {"margin": 0.02, "r²SCAN+rVV10 against RPBE": {"on_each_member's_sign": {"agree": 9, "disagree": 0}, "on_each_pair's_order": {"agree": 22, "disagree": 7, "too_close_to_tell": 7}, "mean_difference": -0.122, "mean_absolute_difference_as_percent_of_the_mean_size": 38.6, "mean_absolute_difference_in_changes_between_members_as_percent_of_their_mean_size": 87.2}, "PBEsol against RPBE": {"on_each_member's_sign": {"agree": 7, "disagree": 0}, "on_each_pair's_order": {"agree": 19, "disagree": 0, "too_close_to_tell": 2}, "mean_difference": -0.167, "mean_absolute_difference_as_percent_of_the_mean_size": 52.7, "mean_absolute_difference_in_changes_between_members_as_percent_of_their_mean_size": 20.2}}}]}